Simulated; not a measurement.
{"step": "Hf(NH)I4* → Hf(HI)NI3*", "face": "HfN(100)", "about": "Part of a network of reactions for the thermal atomic layer deposition of HfN on itself. The slab was cut from the crystal at rev-vdW-DF2's lattice (a = 4.529 Å), and is 6.9 Å thick, with its lowest 50% of atoms held and Hf and N outermost. In rev-vdW-DF2 it had the lowest surface energy of 6 endings with the film's own formula, of 6 low-index faces that aren't polar, each in its smallest cell. In rev-vdW-DF2's tests of this slab with Cl, CO and an adatom, a finer k-mesh than the energies' moved an energy of adsorption by up to 0.02 eV (1.1%), a wider cell (where the site was the same) by 0.01 eV (0.6%), and more held layers by 0.07 eV (3.0%), where the percentages are of those energies' mean size. Its low work function can bring the program's warning of density in the vacuum, but 7.5 Å more vacuum moved the energies of NH₃, NH₂ and Br by at most 0.001 eV (0.1% of their binding). Vibrations are taken on a rigid slab, so by the reduced mass the stretch of a bond to one of its N, other than H's, can be a quarter or more too low.", "method": "Plane-wave PAW DFT in our DFT code. rev-vdW-DF2 made the structures and vibrations, from starts that learned potentials proposed, and r²SCAN+rVV10, optB88-vdW and RPBE are single points on those structures. optB88-vdW is close kin to rev-vdW-DF2, so their agreement shows little, and RPBE has no dispersion, so it binds large fragments too weakly. A star marks what is adsorbed. Each fragment is alone in its cell on a clean face, where a film that grows is crowded and rough. Energies are electronic, with no zero-point energy unless they say so. The slab is Hf40N40, with its lowest 40 atoms held, in a cell of 1.03 nm² by 25 Å, with a dipole correction. Its k-mesh is 2×2 shifted for structures and 3×3 for energies, which are extrapolated from a Gaussian smearing of 0.2 eV. Each energy had a search for lower electronic states. rev-vdW-DF2's also tested for a magnet, and the other methods have spin only where it found one. Wavenumbers are with the slab held still, so by the reduced mass the stretch of a bond to one of its atoms is too low, by up to about half where that atom is much the lighter. Reactants and products are each at their lowest found, and apart, from runs that aren't among those timed here. Atoms count as bonded within 1.22 times the sum of their covalent radii plus 0.1 Å, and hollows of different stacking aren't told apart.", "search": "The learned potential PET-MAD began 18 scans and 40 guesses with the bonds half made, and refined the lowest, which it also tried at 24 other places. Another learned potential climbed from 32 copies of the lowest tops. DFT tried 1 of the lowest paths, and a lower one may exist. Moves between sites and conformers are taken to be faster than the step. One calculator jumped between all these structures, which is the likely cause of any warning on its trajectory's energy.", "known_errors": ["Against 15 barriers of small molecules on Ru, Rh, Ir and NiAl, derived from measurements (three are those of functionals that match molecular beams, one of them RPBE), the mean absolute error was 0.41 eV (46% of the mean size) in rev-vdW-DF2, 0.50 (55%) in r²SCAN+rVV10, 0.35 (39%) in optB88-vdW and 0.16 (18%) in RPBE. On average rev-vdW-DF2 put the 7 from the gas 0.56 eV (77%) too low, the 5 splittings on the surface 0.29 eV (31%) too low and the 3 recombinations 0.28 eV (22%) too high. In rev-vdW-DF2, 29 differences between them of over 0.2 eV (0.87 on average) were 58% off, and 86% had the right sign. So rev-vdW-DF2 missed our pass mark (0.2 eV and 25%, with differences under 50% off and 85% right in sign). RPBE met it. Trends between faces are barely tested. No measured case had a halogen, a precursor or a large ligand, or was on Mo or a silicide.", "In all 26 whole reactions that were checked against tabulated enthalpies (of metal halides, carbonyls and RuO₄), all four methods put the way from the gaseous precursor to the film too far uphill, by a mean 1.6 to 1.9 eV a molecule (47% to 57% of the mean size). Their spread doesn't show this error, and how it's shared among the steps is unknown.", "A random 162 steps were searched again on PET-MAD alone, about three times as hard and from another seed. In rev-vdW-DF2 its top was over 0.1 eV lower (about 14% of a typical barrier) in 24, and that much higher in 11. Only 10 of the lower ones were converged saddles that lead to the products, and those were at most 0.5 eV lower.", "As a test of the program alone, VASP made r²SCAN+rVV10 single points on the same structures for 1099 steps of smaller fragments without spin. Its barriers differed from our DFT code's by a mean 0.004 eV (0.6% of their mean size), and by at most 0.03."], "outcome": "On the lowest proposed path DFT couldn't converge this step's saddle, so the barrier is only an estimate, which may be too high or too low. The top is no stationary point: DFT relaxed it with its reacting coordinates held where PET-MAD's path was highest, and with springs on any other bond within the adsorbate that was about to part. ", "reaction_energy_eV": {"rev-vdW-DF2": 1.98, "r²SCAN+rVV10": 2.16, "optB88-vdW": 2.0, "RPBE": 1.97, "range": "0.19 eV, 9% of their mean size (0.18 eV without RPBE)", "signs": "agree"}, "in_rev-vdW-DF2": {"apart": {"Hf(NH)I4*": "Hf to 4 Hf and 1 N; I to 1 Hf (×3); N to 1 Hf", "Hf(HI)NI3*": "Hf to 4 Hf and 1 N; I to 1 Hf (×3); N to 1 Hf"}, "at_the_top": {"bonds_to_the_slab_Å": {"Hf1–N(s)": [2.23], "Hf1–Hf(s)": [3.03, 3.33, 3.35, 3.47], "I3–Hf(s)": [2.96], "I4–Hf(s)": [2.96], "I5–Hf(s)": [2.98], "N6–Hf(s)": [1.98]}, "own_bonds_Å": {"Hf1–I2": 3.21, "Hf1–I3": 2.92, "Hf1–I4": 2.93, "Hf1–I5": 3.15, "Hf1–N6": 1.89, "I2–H7": 1.62}, "bader_charge_e": -1.34, "bader_charges_e": {"Hf1": 1.85, "I2": 0.07, "I3": -0.6, "I4": -0.6, "I5": -0.65, "N6": -1.4, "H7": -0.03}, "work_function_eV": {"clean": 2.87, "with_it": 3.6}, "d_band_centre_of_the_bonded_atoms_when_clean_eV": 1.44, "largest_move_of_a_slab_atom_Å": 0.38, "wavenumbers_cm-1": "165i 20 27 31 39 51 55 60 71 91 99 100 106 112 142 151 225 246 609 752 2224"}}, "run_times": ["a search for a fragment's poses with the learned potential PET-MAD (87 atoms): 470 s on 16 vCPUs (AMD EPYC).", "a search for a step's saddles with the learned potential PET-MAD (87 atoms): 1,220 s on 16 vCPUs (Intel Xeon).", "rev-vdW-DF2 search for a saddle and its ends in our DFT code, with the learned potential PET-MAD choosing the steps (87 atoms): 2,641 s on 16 vCPUs (Intel Xeon).", "rev-vdW-DF2 relaxation of a slab in our DFT code (80 atoms): 41 s on 16 vCPUs (AMD EPYC).", "rev-vdW-DF2 single point on a slab in our DFT code, with a search for lower electronic states, 3 runs (80 to 87 atoms): 50 to 754 s each on 16 vCPUs (AMD EPYC, Intel Xeon).", "r²SCAN+rVV10 single point on a slab in our DFT code, with a search for lower electronic states, 2 runs (80 to 87 atoms): 185 to 258 s each on 16 vCPUs (AMD EPYC, Intel Xeon).", "optB88-vdW single point on a slab in our DFT code, with a search for lower electronic states, 2 runs (80 to 87 atoms): 66 to 68 s each on 16 vCPUs (AMD EPYC).", "RPBE single point on a slab in our DFT code, with a search for lower electronic states, 2 runs (80 to 87 atoms): 60 to 108 s each on 16 vCPUs (AMD EPYC, Intel Xeon).", "searches for saddles and their ends with a learned potential, and not DFT (87 atoms): 36 s on one shared H100.", "rev-vdW-DF2 force constants of an adsorbate by finite differences in our DFT code, 2 runs (87 atoms): 542 to 747 s each on 16 vCPUs (AMD EPYC, Intel Xeon)."]}